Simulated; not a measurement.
{"formula": "Mg5RhPd6", "space_group": "Immm", "property": "plasma frequency and Fermi velocity", "method": {"name": "r²SCAN", "program": "The DFT code and BoltzTraP2 26.3.1", "known_error": "In our tests on 28 metals, its plasma frequencies missed the measured ones by 13% in the median and were mostly too high, most of all in the magnets Fe and FeSn, at 1.7 and 2.6 times the measured."}, "notes": ["BoltzTraP2 interpolated the bands from 1319 irreducible k-points. The sums over the Fermi surface are at 300 K, without spin–orbit coupling. The plasma frequency is Drude's, unscreened. All electrons are taken to have one mean free path λ, which isn't calculated. Correlations that make electrons heavier are left out."], "structure": {"cell": {"a": 4.226, "b": 6.987, "c": 12.502}, "sites": [["Mg", "2a", 0, 0, 0], ["Mg", "4i", 0, 0, 0.3514], ["Mg", "4j", 0.5, 0, 0.1731], ["Rh", "2d", 0.5, 0, 0.5], ["Pd", "4h", 0, 0.2696, 0.5], ["Pd", "8l", 0, 0.24, 0.1676]], "relaxed_in": "r²SCAN", "starting_structure": "a calculated one from the Alexandria database"}, "values": {"plasma_frequency_eV": 3.89, "rms_fermi_velocity_1e5_m_per_s": 4.97, "resistivity_times_mean_free_path_1e-16_ohm_m2": 17.9, "lowest_plasma_frequency_eV": 3.46, "highest_plasma_frequency_eV": 4.49, "resistivity_times_mean_free_path_along_best_axis_1e-16_ohm_m2": 13.5, "resistivity_times_mean_free_path_along_worst_axis_1e-16_ohm_m2": 21.8}, "ground_state": {"method": "r²SCAN", "program": "dft", "energy_above_hull_meV_per_atom": 51, "magnetic_order": "none"}, "notes_on_the_results": {"notes": ["The plasma frequency is 4.49 eV along a, 3.65 along c and 3.46 along b, with a root mean square of 3.89. On their own k-mesh, these sums have 0.36 states per eV and atom at the Fermi level.", "The resistivity times λ is 13.5 × 10⁻¹⁶ Ω m² along a, 20.7 along b and 21.8 along c, with a harmonic mean of 17.9."]}, "run_times": {"this_property": ["r²SCAN single point with band energies, 8 runs (12 atoms, 240 k-points): from 7 s (bands at 77 k-points) to 22 s (bands at 320 k-points) on 16 vCPUs (AMD EPYC), summing to 2.4 min.", "BoltzTraP2, band interpolation and Boltzmann transport, 4 runs (12 atoms, 6 bands): from 6 s (77 irreducible k-points) to 16 s (1,319 irreducible k-points) on 4 vCPUs (Intel Xeon), summing to 43 s.", "Together these used 42 vCPU-minutes."]}}